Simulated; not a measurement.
{"formula": "La2Ir2Ge2C", "space_group": "C2/m", "property": "electric field gradients and quadrupole couplings", "method": {"name": "r²SCAN", "program": "dft", "known_error": "These runs use's own PAW data, which differ from the ground state's."}, "notes": ["The gradients are for atoms at rest. Vzz is the tensor's principal value of largest size. A coupling is the size of eQVzz/h, for the isotope's tabulated quadrupole moment Q (Stone, IAEA, INDC(NDS)-0833, 2021).", "Spin–orbit coupling is left out, which can move the gradients at and beside Ir. In our tests it moved some heavy elements' by next to nothing, and Bi's in Bi₂Se₃ by over half."], "caution": "Some of these results are doubtful; see the notes after them.", "values": {"sites": {"La": {"Vzz_1e21_V_per_m2": 6.92, "asymmetry": 0.34, "isotope": "139La", "quadrupole_coupling_size_MHz": 34.5, "highest_NQR_line_MHz": 7.3}, "Ir": {"Vzz_1e21_V_per_m2": -5.59, "asymmetry": 0.68, "Vzz_axis": "at 36° to its shortest bond (to C)", "isotope": "191Ir", "quadrupole_coupling_size_MHz": 110, "highest_NQR_line_MHz": 59.2}, "Ge": {"Vzz_1e21_V_per_m2": 10.1, "asymmetry": 0.57, "isotope": "73Ge", "quadrupole_coupling_size_MHz": 48.0, "highest_NQR_line_MHz": 7.78}, "C": {"Vzz_1e21_V_per_m2": -3.15, "asymmetry": 0.01}}}, "structure": {"cell": {"a": 11.458, "b": 4.184, "c": 7.274, "beta": 127.48}, "sites": [["La", "4i", 0.4372, 0, 0.6954], ["Ir", "4i", 0.1868, 0, 0.0695], ["Ge", "4i", 0.1736, 0, 0.7135], ["C", "2a", 0, 0, 0]], "relaxed_in": "r²SCAN", "starting_structure": "a calculated one from the Alexandria database"}, "ground_state": {"method": "r²SCAN", "program": "dft", "energy_above_hull_meV_per_atom": 5, "magnetic_order": "none"}, "notes_on_the_results": {"notes": ["By Löwdin's projections in the DFT code, Ir's d orbitals hold 7.85 electrons, and dxy + dx²−y² − (dxz + dyz)/2 − dz² is +0.12, with z along the axis of Vzz. These counts move charge from anions to cations, so they compare only between sites with like neighbours, and to about 0.03 electron. A positive imbalance makes Vzz more positive, but uneven p orbitals, which aren't counted, often outweigh it.", "The gradient at Ir is less sure than the known error says.", "At La, Ge and C, a coarser mesh of k-points may change the gradient by up to a quarter, or by 0.04 × 10²¹ V/m² where it is small."]}, "run_times": {"this_property": ["r²SCAN single point with electric field gradients (7 atoms, 2,880 k-points): 29 s on 16 vCPUs (Intel Xeon).", "r²SCAN single point with electric field gradients on a coarser k-mesh as a check (7 atoms, 1,536 k-points): 66 s on 4 vCPUs (Intel Xeon).", "r²SCAN single point (7 atoms, 672 k-points): 14 s on 16 vCPUs (AMD EPYC).", "Together these used 16 vCPU-minutes."]}}